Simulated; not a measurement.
{"formula": "ScZnAl2", "space_group": "Cmcm", "property": "Bader charges", "method": {"name": "r²SCAN, with Bader's analysis of the density", "program": "our DFT code", "known_error": "In our tests on over 100 crystals, our DFT code's and VASP's mean charges of an element differed by 0.01 e in the median, and by about 0.3 e at most, in perchlorates, where our DFT code's match a calculation with all the electrons."}, "notes": ["A Bader charge is not an oxidation state: in a salt it's usually smaller, and in an alloy it also counts how the atoms share the space.", "Our own script averages the atoms' charges, and gives any maximum of the density on a bond between two like atoms of a non-metal or metalloid to those atoms.", "Electrons between the atoms, as in an electride, count as an atom's unless the density has a maximum there."], "caution": "The crystal's structure or ground state is in some doubt; see the notes after the results.", "structure": {"cell": {"a": 5.858, "b": 9.917, "c": 4.632}, "sites": [["Sc", "4c", 0, 0.1652, 0.25], ["Zn", "4c", 0, 0.6647, 0.25], ["Al", "8g", 0.2341, 0.4205, 0.25]], "relaxed_in": "r²SCAN", "starting_structure": "a calculated one from the Open Quantum Materials Database"}, "values": {"mean_charges_e": {"Sc": 1.35, "Zn": -0.83, "Al": -0.26}, "mean_basin_volumes_Å3": {"Sc": 11.7, "Zn": 19.2, "Al": 18.2}}, "ground_state": {"method": "r²SCAN", "program": "our DFT code", "energy_above_hull_meV_per_atom": 49, "magnetic_order": "none"}, "notes_on_the_results": {"notes": ["The remaining notes are on the crystal's structure and ground state.", "Another structure of this formula, one from Alexandria in space group P4/mmm, lies 46 meV per atom below the crystal."]}, "run_times": {"this_property": ["Our DFT code, r²SCAN single point with Bader charges (8 atoms, 756 k-points): 20 s on 4 vCPUs (Intel Xeon)."]}}